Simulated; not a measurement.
{"formula": "ZnSb2Te", "space_group": "R3m", "property": "band gap", "method": {"name": "HSE06, without phonons or spin–orbit coupling, but for the values that name the coupling", "program": "dft", "known_error": "In our tests on 27 semiconductors to which it gave under 1 eV, HSE06 missed the measured gap by 0.2 eV on average."}, "notes": ["HSE06's band edges were sought on its k-mesh, at points where the ground state's bands lie at or near their edges, and where its own levels pointed to a narrower gap. So a place that symmetry doesn't fix is usually taken from those bands, and is only rough.", "The change that spin–orbit coupling makes to the gap is from HSE06 made self-consistent with it.", "The gap with the coupling is the one to compare with measurement.", "In our tests on 16 gaps under 4 eV, HSE06 with the coupling was 0.2 eV narrower than measured on average, and it can be 1 eV narrower in an ionic crystal.", "Coordinates of k are in the reciprocal axes of the conventional cell."], "caution": "Some of these results are doubtful; see the notes after them.", "values": {"band_gap_eV": 0.28, "gap_type": "indirect", "valence_top_at": "near k = (0.03, 0.03, 1.5)", "conduction_bottom_at": "near k = (0, 0.32, 0.46)", "least_direct_gap_eV": 0.49, "least_direct_gap_at": "zone-boundary point k = (0, 0, 1.5)", "band_gap_with_spin_orbit_eV": 0.1, "least_direct_gap_with_spin_orbit_eV": 0.22}, "structure": {"cell": {"a": 4.241, "c": 23.973}, "sites": [["Zn", "3a", 0, 0, 0], ["Sb", "3a", 0, 0, 0.1126], ["Sb", "3a", 0, 0, 0.8432], ["Te", "3a", 0, 0, 0.6296]], "relaxed_in": "r²SCAN+rVV10", "starting_structure": "a calculated one from the Alexandria database"}, "ground_state": {"method": "r²SCAN+rVV10", "program": "dft", "energy_above_hull_meV_per_atom": 89, "band_gap_eV": 0.08, "band_gap_with_spin_orbit_eV": 0.0, "magnetic_order": "none"}, "notes_on_the_results": {"notes": ["In so narrow a gap the coupling may have inverted the bands, which this calculation doesn't check."]}, "run_times": {"this_property": ["HSE06 single point with band energies, 2 runs (4 atoms, 196 k-points): 28 s (bands at 5 k-points) and 30 s (bands at 3 k-points) on 16 vCPUs (AMD EPYC).", "HSE06+SOC single point with band energies (4 atoms, 196 k-points, bands at 2 k-points): 3.6 min on 16 vCPUs (AMD EPYC).", "HSE06+SOC single point with band energies, 3 runs (4 atoms, 196 k-points): from 5.1 min (bands at 14 k-points) to 5.7 min (bands at 15 k-points) on 16 vCPUs (AMD EPYC), summing to 16 min.", "Together these used 5.6 vCPU-hours."]}}